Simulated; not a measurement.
{"formula": "Tl2Ga2Sb2O7", "space_group": "P-3m1", "property": "Bader charges", "method": {"name": "r²SCAN, with Bader's analysis of the density", "program": "our DFT code", "known_error": "In our tests on over 100 crystals, our DFT code's and VASP's mean charges of an element differed by 0.01 e in the median, and by about 0.3 e at most, in perchlorates, where our DFT code's match a calculation with all the electrons."}, "notes": ["Sites are numbered by element in the order of the structure's list, and are given only where an element's atoms differ by 0.05 e or more.", "A Bader charge is not an oxidation state: in a salt it's usually smaller, and in an alloy it also counts how the atoms share the space.", "Our own script averages the atoms' charges, and gives any maximum of the density on a bond between two like atoms of a non-metal or metalloid to those atoms.", "The values leave out spin–orbit coupling.", "The remaining notes are on the crystal's structure and ground state.", "The gap in r²SCAN is typically 20 to 30% too narrow, by our tests."], "structure": {"cell": {"a": 5.778, "c": 8.444}, "sites": [["Tl", "2d", "1/3", "2/3", 0.4098], ["Ga", "2c", 0, 0, 0.2114], ["Sb", "2d", "1/3", "2/3", 0.8398], ["O", "1a", 0, 0, 0], ["O", "6i", 0.1721, 0.8279, 0.7091]], "relaxed_in": "r²SCAN", "starting_structure": "a calculated one, made by putting other elements into a structure from the Materials Project or the Crystallography Open Database and relaxing it with the learned potential PET-OMat"}, "values": {"mean_charges_e": {"Tl": 0.79, "Ga": 1.96, "Sb": 1.84, "O": -1.31}, "charges_of_unlike_sites_e": {"O1": -1.39, "O2": -1.3}, "mean_basin_volumes_Å3": {"Tl": 28.6, "Ga": 9.1, "Sb": 26.7, "O": 16.4}}, "ground_state": {"method": "r²SCAN", "program": "our DFT code", "energy_above_hull_meV_per_atom": 25, "magnetic_order": "none"}, "run_times": {"this_property": ["Our DFT code, r²SCAN single point with Bader charges (13 atoms, 240 k-points): 28 s on 4 vCPUs (Intel Xeon)."]}}